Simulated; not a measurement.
{"formula": "Si3N4", "space_group": "P31c", "property": "point defect", "of": {"defect": "Li on Si's site", "site": ["Si", "6c", 0.082, 0.5125, 0]}, "method": {"name": "DD-RSH-CAM supercell at one k-point, with the atoms relaxed from where r²SCAN left them after a search in PBEsol, and corrected for its size, with r²SCAN's changes of energy in a larger supercell of 168 atoms", "program": "VASP 6.6.1, with our DFT code for the band gap and the permittivities, and pydefect 0.10.1 for the correction", "known_error": "This sort of defect wasn't checked systematically, but donors' levels deeper than 0.1 eV were 0.4 eV from measured ones on average, and anion vacancies' 0.2 eV; those tests had no larger supercell and no relaxation in the hybrid. This method failed a later check on impurities of many sorts, though it would have passed without the cases in Ge. It missed 6 of 24 measured levels, and we allowed at most a fifth. With each missed one put at a band edge, it was off by 19% of the gap on average, and a guess of mid-gap by 28%. That leaves out 82 more, which it hadn't settled or hadn't been run for. Of the 17 in hosts other than Ge it missed 3, and was off by 14%, against that guess's 25%."}, "notes": ["VASP then relaxed the perfect cell and eight of the defect's structures in DD-RSH-CAM, on the same lattice. The perfect cell's atoms moved by up to 0.02 Å, which gained 0.03 eV, and the defect's structures were given the same moves beforehand. The valence-band top is the perfect cell's highest level, moved by r²SCAN's step from its k-point to the true top. The gap of 7.29 eV is DD-RSH-CAM's by our DFT code on r²SCAN's structure, plus the 0.02 eV by which relaxing widened it at the cell's k-point. DD-RSH-CAM's share of exact exchange falls from 100% at short range to 25% at long range, which is the inverse of the crystal's electronic permittivity, and is half way between at 0.3 Å.", "The remaining notes are on the crystal's structure and ground state.", "The gap in r²SCAN is typically 20 to 30% too narrow, by our tests."], "caution": "Some of these results are doubtful; see the notes after them.", "structure": {"cell": {"a": 7.752, "c": 5.62}, "sites": [["Si", "6c", 0.082, 0.5125, 0], ["Si", "6c", 0.0863, 0.8329, 0.2921], ["N", "2a", 0, 0, 0.2927], ["N", "2b", "1/3", "2/3", 0.9444], ["N", "6c", 0.0034, 0.6852, 0.0386], ["N", "6c", 0.0455, 0.3902, 0.2727]], "relaxed_in": "r²SCAN", "starting_structure": "a calculated one from the Materials Project"}, "values": {"host_band_gap_eV": 7.29, "stable_charges": null, "transition_levels": [{"charges": "+3/0", "above_valence_band_eV": null, "below_conduction_band_eV": null}, {"charges": "0/-1", "above_valence_band_eV": 1.78, "below_conduction_band_eV": 5.52}, {"charges": "-1/-3", "above_valence_band_eV": 3.45, "below_conduction_band_eV": 3.85}]}, "ground_state": {"method": "r²SCAN", "program": "our DFT code", "energy_above_hull_meV_per_atom": 0, "magnetic_order": "none"}, "notes_on_the_results": {"notes": ["Charges from +3 to −3 were calculated, in a supercell of 84 atoms whose images lie 9.6 Å apart. There, at one mean-value k-point, away from Γ, VASP relaxed 88 defect structures with PBEsol, and then, with r²SCAN, the best at each charge that the defect held. A relaxation stops, often at its first step in the second functional, once it is predicted to gain under 4 meV more in the first or 8 meV in the second, and that gain is counted. One that runs out of steps may have up to 50 meV left. The size correction (after Kumagai and Oba) uses a static permittivity of 7.6 to 7.8 by axis. Each of two sites of Si had its own search through the charges. The numbers here are for the site Si1, on which the defect costs least in r²SCAN, to within 0.05 eV, at a charge of 0.", "The study in r²SCAN has these doubts. The closed shell at a charge of +1 came out unstable beside a stable open one, from whose structure it wasn't started. So a lower form or spin of it may have been missed, and its energy and levels aren't settled. By this method a hole also traps itself in the perfect crystal, by perhaps 0.29 eV, so no more than the rest of its depth binds it to the defect. The hybrid started only from its structures, so a level beside a charge of +1 isn't settled here either.", "With r²SCAN, VASP also relaxed the states that are stable or nearly so in a larger supercell, of 168 atoms whose images lie 13.4 Å apart, and corrected them likewise. That changed their energies by +0.15 eV at +3, +0.01 eV at +2, +0.04 eV at +1, −0.01 eV at 0, +0.01 eV at −1, 0.00 eV at −2 and −0.08 eV at −3. DD-RSH-CAM wasn't run in that cell, and its energies at those charges are given the same changes. A still larger cell might move a level by up to as much again, either way.", "As the Fermi level rises through the gap, the defect's charge seems to go from +3 to 0, then −1, then −3. (+3/0) isn't settled, and came out 0.71 eV above the valence-band top and 6.59 eV below the conduction-band bottom. It takes more than one electron at once (negative U), and there the charge +2 lies 0.02 eV higher and +1 lies 0.79 eV higher. (0/−1) lies 1.78 eV above the valence-band top and 5.52 eV below the conduction-band bottom. (−1/−3) lies 3.45 eV above the valence-band top and 3.85 eV below the conduction-band bottom. It takes more than one electron at once (negative U), and there the charge −2 lies 0.15 eV higher.", "Counting from the valence-band top, the study from r²SCAN's energies, in HSE06's gap of 6.1 eV, has (+3/+2) at 0.08 eV; (+2/0) at 0.18 eV; (0/−1) at 1.14 eV; (−1/−2) unsettled at 2.34 eV; (−2/−3) at 2.88 eV. That puts (+3/+2) 6.05 eV, (+2/0) 5.96 eV, (0/−1) 4.99 eV and (−2/−3) 3.25 eV below HSE06's conduction-band bottom. That study's energy at a charge of −2 isn't plain r²SCAN's, whose self-interaction tends to spread a carrier. The trapped hole's energy is taken from its orbital, as calculated in the same structure without that carrier. Not all of that study's levels are settled.", "At a charge of −3, it has 4 N at 1.89 to 1.94 Å, where Si had 4 N at 1.74 Å. At a charge of −1, it has 3 N at 1.85 to 2.05 Å, where Si had 4 N at 1.74 Å (of which 1 N is now 3.65 Å away), and lies 1.0 Å off the site, and one N atom has moved 1.0 Å away from the defect's site, and two N have formed a bond of 1.49 Å. At a charge of 0, with one unpaired electron and 75% of the atoms' spin on one N, it has 3 N at 1.86 to 2.04 Å, where Si had 4 N at 1.74 Å (of which 1 N is now 3.80 Å away), and lies 1.2 Å off the site, and one N atom has moved 1.0 Å away from the defect's site, and two N have formed a bond of 1.49 Å. At a charge of +3, it has 3 N at 1.92 to 2.15 Å, where Si had 4 N at 1.74 Å (of which 3 N are now 2.52 to 3.26 Å away), and lies 2.1 Å off the site, and one N atom has moved 1.6 Å off its site, and two N have formed a bond of 1.11 Å.", "At a charge of +1 it can rearrange, but the best such structure that was found misses being stable by 0.79 eV where it comes nearest: it has 4 N at 1.75 to 2.09 Å, where Si had 4 N at 1.74 Å, and lies 0.5 Å off the site, and one N atom has moved 1.3 Å off its site, and two N have formed a bond of 1.27 Å.", "The defect's own relaxation in DD-RSH-CAM gained 0.20 eV at +3, 0.07 eV at +2, 0.11 eV at +1, 0.23 eV at 0, 0.05 eV at −1, 0.03 eV at −2 and 0.01 eV at −3. With self-interaction taken out, the study in r²SCAN traps a hole 2.88 eV from the valence-band top, at a charge of −2. Methods can differ by half an eV or more on such a carrier, even on one structure.", "The following capture's numbers are only for information, and aren't settled, since one of its two states isn't counted as stable. At a charge of −1 the defect can capture an electron from the conduction-band bottom, which frees 3.70 eV. Its luminescence isn't settled, since a carrier has a wide orbital, which in so small a cell gains too much by exchange with itself, so these numbers are only for information. The atoms then move, by 5.6 amu^½ Å in mass-weighted distance, and give 3.65 eV to phonons, so the emission peaks at 0.05 eV. By the forces that set off that motion, the phonons' mean energy is 42 meV, and so the Huang–Rhys factor is 86. That makes the band 0.93 eV wide at half its height in the cold, and 1.13 eV at 300 K. The two states' parabolas cross 0.00 eV up, which is the classical barrier to capture without light. Any error in DD-RSH-CAM's gap passes into these energies. This capture is at the level (−1/−2), 3.59 eV above the valence-band top and 3.70 eV below the conduction-band bottom. That isn't among the levels above, since the state at a charge of −2 misses being stable by 0.15 eV where it comes nearest. In that state, with one unpaired electron and 72% of the atoms' spin on one N, it has 4 N at 1.84 to 2.18 Å, where Si had 4 N at 1.74 Å.", "The levels on the other site are only for information, and are from r²SCAN's energies in the first supercell, counted from HSE06's valence-band top. On Si2 it costs 0.28 eV less in mid-gap, and has (+1/0) at 0.67 eV; (0/−1) at 1.22 eV; (−1/−2) at 1.85 eV; (−2/−3) at 2.55 eV.", "At a charge of +3 it has moved so far that it is really an interstitial beside a vacancy. This Li has no valence electron left to give once the defect's charge is −3, so at −1 and +3 the further holes are on the host's atoms. Only the nearest neighbours are listed, so longer bonds may be left out. An element's sites are numbered in the order in which the structure lists them.", "Another form of this crystal is 3 meV per atom lower, so this one may be unstable to a distortion that this supercell can't hold.", "This defect has no settled list of stable charges in r²SCAN, HSE06 or DD-RSH-CAM, so the functionals aren't compared on those, or on whether it has donor or acceptor levels. Of the levels that can be compared, (0/−1) differs most: r²SCAN, HSE06 and DD-RSH-CAM put it 19%, 16% and 24% of the way up their gaps, and differ by 8% of the gap. Levels that aren't settled in r²SCAN, HSE06 or DD-RSH-CAM are left out of this comparison, and the functionals may differ more on those. These results aren't independent: each hybrid starts from r²SCAN's structures and spins and tries no other charge, and r²SCAN takes HSE06's band edges.", "Across a series of dopants on Si's site in this crystal, r²SCAN, HSE06 and DD-RSH-CAM mostly agree on the trend of the levels that all three give as values. Among 11 dopants, 38 pairs of those levels have the same charges and lie at least 5% of the gap apart in some functional, and all three put 37 of these pairs in the same order. That leaves out any level that one of them doesn't settle, on which they may agree less. On whether a dopant can turn positive, negative, both or neither anywhere in the gap, they agree for 6 of the 7 whose stable charges all three give."]}, "run_times": {"this_property": ["Our DFT code, r²SCAN DFPT permittivity and Born charges with their ground state (28 atoms, 36 k-points, further k-points of its own for the field's response): 18 s on 16 vCPUs (AMD EPYC).", "Our DFT code, RPA@r²SCAN dielectric matrix at one q-point with its ground state (28 atoms, 2 k-points, 1,220 empty bands, 150 eV screening cutoff): 26 s on 16 vCPUs (AMD EPYC).", "Our DFT code, DD-RSH-CAM single point (28 atoms, 24 k-points): 44 s on 16 vCPUs (AMD EPYC).", "Our DFT code, DD-RSH-CAM's screened stand-in single point with band energies (28 atoms, 24 k-points, bands at 1 k-point): 56 s on 16 vCPUs (AMD EPYC).", "Our DFT code, r²SCAN single point (28 atoms, 36 k-points): 8 s on 4 vCPUs (AMD EPYC).", "Our DFT code, HSE06 single point with band energies (28 atoms, 24 k-points, bands at 1 k-point): 51 s on 16 vCPUs (AMD EPYC).", "Our DFT code, r²SCAN single point with band energies (28 atoms, 80 k-points, bands at 4 k-points): 10 s on 4 vCPUs (AMD EPYC).", "Our DFT code, r²SCAN DFPT Γ-point phonons, permittivity and Born charges with their ground state (28 atoms, 36 k-points, further k-points of its own for the field's response): 52 s on 16 vCPUs (AMD EPYC).", "pydefect, finite-size charge corrections, 112 runs: 2 to 4 s each on 4 vCPUs, summing to 4.5 min.", "Its runs, timed or not, include those on the perfect crystal, and the semilocal search for the defect's structures."]}}